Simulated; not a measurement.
{"formula": "In6SnBi4", "space_group": "P-6m2", "property": "orbital make-up of the electronic states", "method": {"name": "r²SCAN+rVV10, with Löwdin's projections of the states", "program": "our DFT code", "known_error": "In our tests on 61 crystals, our DFT code and VASP agreed within 0.05 eV on a centre and 1 point on a share nine times in ten, but another choice of orbitals often changes a share by 10 to 60% of itself, and typically moves a centre by 0.1 eV, or by 0.3 for an early metal's d and 0.7 for a metal's p."}, "notes": ["Our DFT code projects the states on free atoms' orbitals, made orthogonal by Löwdin's method, and our own script averages over energy, so counts and shares are approximate.", "A shell's centre is the mean energy of the middle 80% of its filled states, over all its element's atoms, and its marks are the means around their 10% and 90% points. Its count includes its share of the bonds, so a formally empty shell has one too.", "Energies are from the Fermi level, and states are counted down to −17 eV. A shell may have gaps between its marks, so its centre is a mean and needn't be a level. Weight in a distant band can pull a mark far out, and the centre too.", "Densities of states are of both spins, and are converged to about 5%, except beside narrow peaks and in dips. Those at the Fermi level are averaged over about 0.1 eV, so beside a steep edge they take in its tail.", "The rest of the states lies in shells that aren't named, such as most elements' outer s, or in no orbital, as between the atoms.", "These states are calculated without spin–orbit coupling, which would split Bi 6p, In 5p and Sn 5p."], "caution": "The crystal's structure or ground state is in some doubt; see the notes after the results.", "values": {"filled_shells": {"In 5s": {"electrons_per_atom": 1.4, "centre_eV": -4.56, "lower_mark_eV": -8.0, "upper_mark_eV": -1.0}, "In 5p": {"electrons_per_atom": 1.7, "centre_eV": null, "lower_mark_eV": null, "upper_mark_eV": -0.6}, "Sn 5s": {"electrons_per_atom": 1.6, "centre_eV": -6.7, "lower_mark_eV": -9.1, "upper_mark_eV": -2.6}, "Sn 5p": {"electrons_per_atom": 2.2, "centre_eV": -3.09, "lower_mark_eV": -7.4, "upper_mark_eV": -0.5}, "Bi 6s": {"electrons_per_atom": 1.8, "centre_eV": -10.75, "lower_mark_eV": -12.3, "upper_mark_eV": -4.5}, "Bi 6p": {"electrons_per_atom": 3.0, "centre_eV": -2.82, "lower_mark_eV": -6.5, "upper_mark_eV": -0.6}}, "states_at_the_fermi_level_per_eV_per_atom": 0.44, "mean_states_per_eV_per_atom_in_ranges_from_the_fermi_level": {"−1.5 to 0 eV": 0.5, "−0.3 to 0 eV": 0.46, "0 to 0.3 eV": 0.48, "0 to 1.5 eV": 0.52}, "shares_at_the_fermi_level_percent": {"Bi 6p": 38, "In 5p": 29, "In 5s": 14, "Sn 5p": 12, "Bi 6s": 3, "Sn 5s": 1, "the rest": 3}, "states_at_the_fermi_level_per_eV_per_atom_of_its_element": {"In 5s": 0.11, "In 5p": 0.24, "Sn 5s": 0.057, "Sn 5p": 0.56, "Bi 6s": 0.037, "Bi 6p": 0.46}}, "structure": {"cell": {"a": 10.586, "c": 3.324}, "sites": [["In", "3j", 0.5033, 0.4967, 0], ["In", "3k", 0.1505, 0.8495, 0.5], ["Sn", "1a", 0, 0, 0], ["Bi", "1c", "1/3", "2/3", 0], ["Bi", "3k", 0.8054, 0.1946, 0.5]], "relaxed_in": "r²SCAN+rVV10", "starting_structure": "a calculated one from the Alexandria database"}, "ground_state": {"method": "r²SCAN+rVV10", "program": "our DFT code", "energy_above_hull_meV_per_atom": 139, "magnetic_order": "none"}, "notes_on_the_results": {"notes": ["Part of In 5p lies far down, among the s bands, which pull its lower mark down to −10.7 eV, and can pull its centre too, which comes out at −3.79 eV, so neither is given as a value.", "Within 1.5 eV of the Fermi level the density of states, per eV and atom and averaged over about 0.1 eV, is highest (0.65) at +1.35 eV. Within 1.5 eV of the Fermi level it is lowest (0.42) at +1.05 eV.", "The remaining notes are on the crystal's structure and ground state.", "The crystal's relaxation moved far from the starting structure."]}, "run_times": {"this_property": ["Our DFT code, r²SCAN+rVV10 single point with density of states (11 atoms, 176 k-points, 980-point k-mesh for the density of states): 39 s on 16 vCPUs (AMD EPYC)."]}}